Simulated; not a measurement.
{"material": "amorphous SiO₂/largely crystalline HfO₂ with an oxide layer of 50% Tc and 50% Y, at 3.6×10¹⁴ cations/cm²", "family": "thinner and thicker dipole layers between amorphous silica and largely crystalline hafnia", "design": {"dopant": "Tc", "codopant": "Y", "share": 50, "cations": 4}, "added_cations_1e14_per_cm2": {"Tc": 1.81, "Y": 1.81}, "method": "Learned potentials made this structure. NEP89 quenched the two films, and PET-MAD relaxed them, and then, with every mass set to 25 u, melted the middle of the stack at 5000 K, held it at 3200 K for 4.5 ps, cooled it to 1400 K in 9 ps and then to 100 K, and relaxed it. r²SCAN in our DFT code at 500 eV (PAW, Γ point, dipole correction) then relaxed it for up to 12 steps, towards 0.12 eV/Å. Atoms tagged 0 stayed where the potentials put them, and those tagged 2 moved as one body. The undoped stacks' and crystalline oxides' values were calculated beforehand in our DFT code, with the same PAW files. A threshold shift is the vacuum step of a blank, which is the same stack with a layer of HfO₂, less this stack's. In trials with Tc alone, at eight cations a cell, no chain of bonds joined the silica to the hafnia in 8 of 11 cells. The shift of such a cell is that of two separate faces with the oxide between them, and not of a bonded gate stack. The blank's layer has as many cations as this one. What HSE06 adds to the blank is taken from a blank with eight. No cell was tested for whether bonds still join the silica to the hafnia.", "check_against_measurements": {"summary": "At these doses this method failed its check, on La, Al and Y. With 4 cations their shifts from the blank were 0.165 V off (root mean square), where predicting no shift gives 0.166, and with 12 they were 0.37 V off, against 0.29. From the stack with no layer, which wasn't the check's zero, they were 0.05 and 0.20 V off. At both doses the three came out in the measured order, and differences between them were 0.04 and 0.31 V off, against 0.26 and 0.47 for predicting none. The measured values were interpolated or scaled from other doses. The other elements, and the gap, thickness and energy, are unchecked.", "properties": {}}, "limits": "There is no silicon channel, gate metal or fixed charge, and the layer was put at the interface by hand. The potentials have no explicit long-range electrostatics. PET-MAD's energies favour large dipoles more than r²SCAN's do, so it probably exaggerates differences between layers. The slab's free faces can set its gap. The melt's height is fixed by an assumed volume for each oxide, which the added thickness mostly repeats.", "zero_of_the_shifts": "The blank only adds HfO₂ to HfO₂, which should shift nothing, yet its vacuum step lies 0.21 ± 0.05 V from that of the stack with no layer, for an unknown cause. So the zero of these shifts is unsure by about that much, and those from the blank were mostly more negative than the measured ones.", "cells": 114, "threshold_shift_V": {"mean": -0.266, "standard_error": 0.083}, "added_thickness_angstrom": {"mean": 2.197, "standard_error": 0.031}, "slab_gap_r2SCAN_plus_HSE06_opening_eV": {"mean": 2.146, "standard_error": 0.052}, "energy_per_cation_from_crystalline_oxide_eV": {"mean": 0.097, "standard_error": 0.078}, "single_cells_shifts_V": [-1.24, 1.36, -0.78, 0.71, -0.22, -1.38, -1.71, -1.55, 0.13, 0.64, -1.72, -0.51, -0.48, 0.88, 0.39, -0.42, -0.59, 1.15, -0.91, -0.69, 0.34, 0.08, -0.56, -0.24, -0.7, 0.82, -1.25, -0.78, -0.34, 0.27, -2.33, -0.56, -1.45, -0.99, -0.87, -1.44, 0.72, -0.75, 0.47, -0.02, -0.74, -0.13, -0.74, 1.44, -0.77, -0.84, 1.14, -0.31, -1.97, -1.17, 0.11, -1.31, 0.39, 0.31, -1.35, 0.25, 1.41, -1.33, -0.95, -0.02, 1.03, -0.25, 0.24, 2.09, 0.03, -0.23, -1.25, -1.7, -1.07, -0.12, 1.3, 0.32, -0.78, 0.89, 0.38, -0.37, -0.09, -0.13, -0.38, 0.29, 1.67, 0.16, -1.28, -0.15, -2.26, 0.74, -0.24, -0.5, -0.02, -1.03, -0.9, 1.09, -1.05, -0.19, -0.72, 0.17, 0.24, 0.32, -0.78, -2.32, 0.32, -0.36, 0.34, -1.17, 0.05, 0.42, -0.09, 0.35, -0.65, 0.51, 0.49, -0.53, -0.58, 0.52], "report": "Means over 114 cells, each ± its standard error. Learned potentials melted, quenched and relaxed them, and r²SCAN relaxed their middles further.\nLeft out: 14 because the gap was under 0.2 eV.\nThreshold shift from the blank: −0.27 ± 0.08 V. Single cells scatter by 0.88 V, with quartiles of −0.82, −0.24 and +0.32 V.\nThat is a dipole of −0.19 ± 0.06 D for each added cation, counted positive where the hafnia's side is positive.\nFrom the stack with no layer, the shift would be −0.04 ± 0.08 V. At this dose that zero came nearer the measurements, on the three elements that were compared.\nFormal ionic charges on the same atoms, with no electronic screening, would give +0.12 ± 0.38 V from the blank.\nIn 3 of the cells, HSE06 at fixed atoms moves the shift by −0.06 ± 0.04 V. That isn't included.\nNo measured shift was compared for Tc.\nMeasured with Y alone, in other stacks: −0.14 V for 0.1 nm of its oxide, and −0.22 V for 0.7 nm (Zheng et al., IEEE Transactions on Electron Devices, 2022).\nTc: effective coordination number 4.1, with Tc–O bonds of 1.74 Å. Of its oxygens, 10% also bind Si and 48% Hf. Its depths have a standard deviation of 1.3 Å.\nY: effective coordination number 5.0, with Y–O bonds of 2.24 Å. Of its oxygens, 37% also bind Si and 62% Hf. Its depths have a standard deviation of 1.7 Å.\nAgainst the stack with no layer, Si–O–Si bridges change by +0.0 ± 0.2 a cell, and oxygens on just one Si by −0.0 ± 0.4. Against the blank, whose HfO₂ itself opens about two bridges, they change by +1.6 ± 0.2 and −3.1 ± 0.4.\nCells with an O–O bond: 1.\nThickness added to the stack with no layer: +2.20 ± 0.03 Å. The melt was held 2.12 Å taller, by an assumed 58.5 Å³ for each added cation with its oxygen, so this thickness mostly repeats an input.\nGap of the whole slab: 2.15 ± 0.05 eV, against 5.13 in the blank. It is r²SCAN's mean of 1.18 eV, plus the 0.96 eV that HSE06 adds in 3 of the cells.\nIn r²SCAN the highest filled state lies 94% on O, with 42% in the two unmelted outer layers. In r²SCAN the lowest empty state lies 49% on Tc, 48% on O, with 0% in the two unmelted outer layers. A state's shares are as our DFT code divides it among the atoms, and another division would give other shares.\nEnergy to take in a cation from Tc₂O₇ (space group 61, at its PBEsol structure) and Y₂O₃ (space group 206, relaxed in r²SCAN in VASP): +0.10 ± 0.08 eV. It includes what the fast quench leaves in the glass.\nIn trials with Tc alone, at eight cations a cell, no chain of bonds joined the silica to the hafnia in 8 of 11 cells. The shift of such a cell is that of two separate faces with the oxide between them, and not of a bonded gate stack.\nThe blank's layer has as many cations as this one. What HSE06 adds to the blank is taken from a blank with eight. No cell was tested for whether bonds still join the silica to the hafnia.\nr²SCAN's root mean square force on the melted atoms was 0.27 eV/Å before it relaxed them. The largest force left in a cell has a median of 0.11 eV/Å, and is at most 2.01.", "run_times": ["melt and quench of 2 cells with the learned potential PET-MAD, 64 runs (158 atoms): 2,080 to 5,128 s each on 4 vCPUs (AMD EPYC, Intel Xeon).", "r²SCAN relaxation in our DFT code, 128 runs (158 atoms): 125 to 677 s each on 16 vCPUs (AMD EPYC, Intel Xeon).", "HSE06 single point in our DFT code, 3 runs (158 atoms): 720 to 1,061 s each on 16 vCPUs (AMD EPYC)."]}